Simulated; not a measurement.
{"formula": "Zn2Ga", "space_group": "I4/mmm", "property": "relaxed structure and formation energy", "method": {"name": "r²SCAN", "program": "dft", "known_error": "On alloys and other crystals with few anions or none in our tests, it missed measured formation enthalpies by 0.05 eV per atom and volumes by 1.5% on average. Its competing phases and elements may have used any of our builds. Put on one zero, their energies agreed within 0.13 meV per atom in nine of ten, but about one magnetic run in fifty ended in another state."}, "notes": ["A learned potential took the relaxation's first steps, and DFT finished it. No distortion of lower symmetry was looked for, except any that an order of spins or orbitals brings, so the crystal may be unstable against one.", "The hull is built from a list of measured and predicted phases of these elements, in the same method. Most of those were relaxed by a learned potential and then loosely by DFT, which in a few left the potential's cell as it was.", "The states at the Fermi level are averaged over about 0.1 eV.", "The formation energy is relative to hcp Zn and α-Ga."], "caution": "Some of these results are doubtful; see the notes after them.", "values": {"formation_energy_eV_per_atom": 0.059, "energy_above_hull_meV_per_atom": 59, "cohesive_energy_eV_per_atom": 1.87, "band_gap_eV": 0.0, "states_at_fermi_level_per_eV_per_atom": 0.22, "unenhanced_sommerfeld_coefficient_mJ_per_K2_per_mol_of_atoms": 0.53, "density_g_per_cm3": 6.95, "volume_Å3_per_atom": 15.97, "magnetic_order": "none", "dimensions_of_bonding": 3, "is_polar": false, "nearest_neighbours_Å": {"Zn–Zn": 2.45, "Zn–Ga": 2.47}, "neighbours": {"Zn": "5 Zn (1 at 2.45 and 4 at 2.83 Å) and 5 Ga (1 at 2.47 and 4 at 2.83 Å)", "Ga": "10 Zn (2 at 2.47 and 8 at 2.83 Å, the nearest two 180° apart)"}, "shortest_distances_of_other_pairs_Å": {"Ga–Ga": 3.6}, "lowest_mixture_of_other_formulas": [{"formula": "Zn", "share_of_atoms": 0.667}, {"formula": "Ga", "share_of_atoms": 0.333}], "energy_above_that_mixture_meV_per_atom": 59}, "structure": {"cell": {"a": 3.599, "c": 7.397}, "sites": [["Zn", "4e", 0, 0, 0.3342], ["Ga", "2a", 0, 0, 0]], "relaxed_in": "r²SCAN", "before_relaxation": {"source": "a calculated one, made by putting other elements into a structure from the Materials Project or the Crystallography Open Database and relaxing it with the learned potential PET-OMat", "space_group": "I4/mmm", "cell": {"a": 3.637, "c": 7.592}, "sites": [["Zn", "4e", 0, 0, 0.3346], ["Ga", "2a", 0, 0, 0]]}}, "notes_on_the_results": {"notes": ["In a separate calculation of its elastic constants at 0 K, a strain lowered the structure's energy, so it came out mechanically unstable. These values are for it undistorted.", "Another structure of this formula, one from Alexandria in space group P-3m1, lies 7 meV per atom above the crystal.", "No lower state came from starting with parallel spins."]}, "run_times": {"relaxation_and_ground_state": ["The learned potential PET-MAD, first guess at the structure, which DFT may not use (3 atoms): 12 s on 4 vCPUs (AMD EPYC).", "r²SCAN single point, 4 runs (3 atoms): from 5 s (800 k-points, light settings) to 6 s (800 k-points, spin-polarised, light settings) on 4 vCPUs (AMD EPYC), summing to 22 s.", "r²SCAN relaxation (3 atoms, 800 k-points, 5 steps): 8 s on 4 vCPUs (AMD EPYC).", "r²SCAN relaxation (3 atoms, 4,500 k-points, 6 steps): 9 s on 16 vCPUs (AMD EPYC).", "r²SCAN single point with band energies (3 atoms, 972 k-points, bands at 392 k-points): 7 s on 4 vCPUs (AMD EPYC).", "Together these used 5.7 vCPU-minutes."]}}